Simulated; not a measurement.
{"formula": "Ga2S3", "space_group": "R-3m", "property": "surface energy and band edges", "of": {"face": "(0 0 0 1)", "termination": "S, with Ga at 1.13 Å beneath it as cut"}, "method": {"name": "r²SCAN+rVV10 on a slab, with HSE06 for the band edges that are marked so", "program": "our DFT code", "known_error": "In our tests on ten faces, ionisation energies were on average 0.4 eV off in HSE06 and 0.8 in r²SCAN, and up to 1.1 and 1.7 too low (MgO), and seven faces' affinities 0.3 and 0.4 eV off on average, and up to 0.9 and 1.2; the surface energy is untested."}, "notes": ["Layers, chains or molecules can stay where they began, with forces under the limit, so the outer atoms' moves are unsure.", "The cut breaks no bond between nearest neighbours.", "The slab is bare and stoichiometric. A learned potential (PET-OMat) chose its cut, and r²SCAN+rVV10 relaxed it from the crystal's own positions, with its middle held. A reconstruction may have been missed."], "caution": "Some of these results are doubtful; see the notes after them.", "structure": {"cell": {"a": 3.527, "c": 26.258}, "sites": [["Ga", "6c", 0, 0, 0.3979], ["S", "3a", 0, 0, 0], ["S", "6c", 0, 0, 0.2256]], "relaxed_in": "r²SCAN+rVV10", "starting_structure": "a calculated one from the Materials Cloud three-dimensional crystals database, as copied in the data set Massive Atomic Diversity", "slab": {"atoms": 15, "thickness_A": 26.3, "surface_cell": {"a": 3.53, "b": 3.53, "gamma": 120.0}}}, "values": {"surface_energy_J_per_m2": null, "ionisation_energy_eV": 6.74, "electron_affinity_eV": 6.23, "ionisation_energy_hse06_eV": 7.07, "electron_affinity_hse06_eV": 6.06, "gap_at_face_eV": 0.51, "tensile_surface_stress_averaged_over_directions_N_per_m": 0.1, "outer_atoms_move_out_from_slab_middle_A": {"S": 0.0}}, "ground_state": {"method": "r²SCAN+rVV10", "program": "our DFT code", "energy_above_hull_meV_per_atom": 144, "magnetic_order": "none"}, "repeats": [{"of": "a slab", "report": ["Where the record gives no value, any figure that this repeat has for it isn't a value either.", "VASP repeated this slab, with its atoms where our DFT code left them. Its figures, with our DFT code's in brackets, are: surface energy 0.16 J/m² (0.15 J/m²); surface stress 0.0 N/m (0.1 N/m); ionisation energy 6.74 eV (6.74 eV); electron affinity 6.24 eV (6.23 eV); ionisation energy in HSE06 7.06 eV (7.07 eV); electron affinity in HSE06 6.05 eV (6.06 eV).", "The two codes' agreement wouldn't mend a figure that has failed a check.", "Its runs were for 2 slabs together."]}], "notes_on_the_results": {"notes": ["Relaxed in a learned potential, the crystal would itself distort in this face's cell. That may have lowered the surface energy by up to 0.52 J/m², so it isn't given as a value. The slab's free planes may have distorted too, so its other values are less sure.", "The remaining notes are on the crystal's structure and ground state.", "The crystal lies 144 meV per atom above another structure of this formula, a measured one (COD 8101056) in space group Cc.", "At its size, the gap in r²SCAN+rVV10 is typically 20 to 40% too narrow, by our tests, and can be under half the real one."]}, "run_times": {"this_property": ["The learned potential PET-OMat, first guess at the structure, which DFT may not use (5 atoms): 9 s on 4 vCPUs (AMD EPYC).", "The learned potential PET-OMat, screening and relaxations of candidate slabs, 3 runs (at most 128 atoms): from 49 s (1 face) to 2.4 min (14 faces) on 16 vCPUs (Intel Xeon), summing to 4.5 min.", "Our DFT code, r²SCAN+rVV10 relaxation in a fixed cell (10 atoms, 49 k-points, cell with vacuum, 2 steps): 9 s on 4 vCPUs (AMD EPYC).", "Our DFT code, r²SCAN+rVV10 relaxation in a fixed cell, 5 runs (cell with vacuum): from 7 s (15 atoms, 49 k-points, 2 steps) to 39 s (40 atoms, 21 k-points, 7 steps) on 16 vCPUs (AMD EPYC), summing to 2.1 min.", "Our DFT code, r²SCAN+rVV10 single point, 7 runs: from 7 s (5 atoms, 256 k-points) to 30 s (30 atoms, 10 k-points, cell with vacuum) on 4 vCPUs (AMD EPYC), summing to 96 s.", "Our DFT code, r²SCAN+rVV10 single point, 4 runs (cell with vacuum): from 15 s (30 atoms, 24 k-points) to 28 s (40 atoms, 32 k-points) on 16 vCPUs (AMD EPYC), summing to 81 s.", "Our DFT code, r²SCAN+rVV10 single point with band energies, 3 runs (cell with vacuum): from 9 s (15 atoms, 64 k-points, bands at 19 k-points) to 47 s (40 atoms, 32 k-points, bands at 28 k-points) on 16 vCPUs (AMD EPYC), summing to 92 s.", "Our DFT code, r²SCAN+rVV10 single point with band energies, 2 runs (5 atoms, bands at 1 k-point): 6 s (169 k-points) and 6 s (256 k-points) on 4 vCPUs (AMD EPYC).", "Our DFT code, HSE06 single point with band energies (5 atoms, 169 k-points, bands at 2 k-points): 15 s on 16 vCPUs (AMD EPYC).", "Our DFT code, HSE06 single point, 2 runs (cell with vacuum): 20 s (10 atoms, 25 k-points) and 9.3 min (30 atoms, 10 k-points) on 16 vCPUs (AMD EPYC).", "Together these used 5.3 vCPU-hours.", "These runs were for 3 cuts of its faces together."]}}